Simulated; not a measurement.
{"material": "amorphous Ge₅Te₅₉Se₃₆", "family": "selector and phase-change alloys", "design": {"base": "Te", "second": "Se", "second_percent": 36, "third": "Ge", "third_percent": 5, "fourth": null, "fourth_percent": 0}, "nominal_atomic_percent": {"Ge": 5.0, "Se": 36.0, "Te": 59.0}, "method": "A learned potential (a NEP) made 4 melts of about 100 atoms at 1400 K. The DFT code then cooled them on r²SCAN+rVV10's own forces, from 1200 to 300 K at 14 K/ps under 0.3 GPa, at Γ, with large-core PAW datasets, a cutoff of 300 eV, a smearing of 0.15 eV, steps of 10 fs and a loose convergence of the electrons. It then relaxed the atoms and the volume at 0 K, with its usual datasets. The load was chosen to bring six trial glasses near their measured densities when a learned potential cooled them. So fast a quench leaves more disorder than a real glass has, and the composition may really crystallise or unmix. The DFT code calculated the cells in r²SCAN+rVV10 at Γ, without spin. A cell counts as relaxed if no force is over 0.15 eV/Å. A learned potential proposes how the ions follow a strain or a field, and directions in which it slides are pinned. That can leave one cell's modulus a fifth too high. The moduli are Voigt's averages, an upper bound. Neighbours are counted within 0.4 Å of the sum of their covalent radii but not across four-membered rings, and their means are over the atoms. The mean bond length averages each kind of bond's median. The formation energy is from the elements' crystals, in the same build and at the same cutoff but on their own k-meshes, with no correction. The electrons' responses are plain r²SCAN's. ε∞ and the Born charges are by perturbation theory, on a shifted 2×2×2 mesh. The spectrum is the DFT code's, of independent electrons on a 2×2×2 mesh, with the empty bands raised by HSE06's shift. Tauc's line is fitted where α is 100,000 to 400,000 per cm. The index is at 1550 nm, from that spectrum alone. The index leaves out the defects' absorption, below the Tauc gap or under 0.25 eV in r²SCAN. From that cut up to the foot of the range of Tauc's fit, or to 0.2 eV above the cut if that is higher, ε₂ is capped by a curve of Tauc's form, (1 − cut/E)², which is scaled to meet the spectrum there, so that ε₂ falls to zero with no step. That shape is a choice. The index's standard error holds the cut and the cap still. A nearly gapless cell's index can be a fifth from the others'. The gap between a cell's HSE06 levels is left out where its gap at Γ in r²SCAN+rVV10 is under 0.25 eV, as such a cell may have a lower state with spin. In plain r²SCAN the mean gap of the cells whose HSE06 gaps are given is 0.75 eV at Γ, but 0.65 eV on the spectrum's mesh, so a gap at Γ can overstate a cell's band gap.", "check_against_measurements": "None of these values has been checked against measurements.", "density_g_per_cm3": {"mean": 5.157, "standard_error": 0.024, "cells": 4}, "youngs_modulus_gpa": null, "refractive_index": {"mean": 3.6, "standard_error": 0.07, "cells": 4}, "static_dielectric_constant": {"mean": 19.043, "standard_error": 1.351, "cells": 3}, "tauc_gap_ev": {"mean": 0.956, "standard_error": 0.022, "cells": 4}, "mean_coordination": {"mean": 2.18, "standard_error": 0.034, "cells": 4}, "mean_bond_length_angstrom": {"mean": 2.622, "standard_error": 0.007, "cells": 4}, "formation_energy_ev_per_atom": {"mean": 0.064, "standard_error": 0.003, "cells": 4}, "reuss_lower_bound_on_youngs_modulus_gpa": null, "neighbours": {"Ge": {"Se": {"number": 2.55, "median_distance_angstrom": 2.392}, "Te": {"number": 1.45, "median_distance_angstrom": 2.621}}, "Se": {"Ge": {"number": 0.354, "median_distance_angstrom": 2.392}, "Se": {"number": 0.306, "median_distance_angstrom": 2.385}, "Te": {"number": 1.292, "median_distance_angstrom": 2.573}}, "Te": {"Ge": {"number": 0.123, "median_distance_angstrom": 2.621}, "Se": {"number": 0.788, "median_distance_angstrom": 2.573}, "Te": {"number": 1.254, "median_distance_angstrom": 2.8}}}, "spectrum": {"note": "Near and below the gap it includes the defect states that so fast a quench leaves. There one cell's transition can dominate, and so coarse a mesh can exaggerate it. Points that those lowest transitions dominate are left out.", "photon_energy_ev": [1.0, 1.5, 2.0, 2.5, 3.0, 3.5, 4.0], "epsilon_2": [1.219, 5.556, 11.398, 13.79, 14.125, 12.423, 9.453]}, "each_cells_hse06_gap_between_levels_at_gamma_ev": [1.016, null, 0.964, 1.291], "hse06_shift_of_the_spectrum_ev": 0.375, "each_cells_refractive_index": [3.598, 3.656, 3.733, 3.403], "notes_on_the_results": {"why_null": "Values of youngs_modulus_gpa and reuss_lower_bound_on_youngs_modulus_gpa that aren't known to be sound are left out.", "remarks": ["Cell 2 gave no response to a field. Its gap in r²SCAN is under 0.25 eV, at Γ or on a 2×2×2 mesh, which is too narrow for a response to a field.", "HSE06's highest filled and lowest empty levels at Γ may be a defect's.", "HSE06's shift is how much further apart it puts the six levels on each side of the gap, on average, than r²SCAN does.", "Tauc's line is fitted to the cells' mean r²SCAN spectrum of independent electrons, raised by HSE06's shift, where α is 100,000 to 400,000 cm⁻¹.", "The cells that have a spectrum have a mean density of 5.157 g/cm³.", "The index depends on the place and the shape of its cut. With a linear ramp from 0.2 eV below the cut to 0.2 eV above it, in place of the cap, it would be 3.649."]}, "run_times": ["melt and quench on a learned NEP in LAMMPS, and an anneal on PET-MAD-S 1.6, of which only 4 hot melts are used here, 6 runs (100 atoms): 860 to 2,429 s each on 4 vCPUs (AMD EPYC).", "r²SCAN+rVV10 dynamics in the DFT code, for one of a quench's four stages, 16 runs (100 atoms): 196 to 267 s each on one H100.", "r²SCAN+rVV10 relaxation, 4 runs (100 atoms): 208 to 329 s each on 8 vCPUs (Intel Xeon).", "r²SCAN optical spectrum and HSE06 levels in the DFT code, 4 runs (100 atoms): 187 to 538 s each on 16 vCPUs (AMD EPYC, Intel Xeon).", "r²SCAN+rVV10 elastic constants in the DFT code, with the ions' moves proposed by the learned potential PET-MAD-S 1.6, 4 runs (100 atoms): 261 to 480 s each on 16 vCPUs (AMD EPYC, Intel Xeon).", "r²SCAN response to a field in the DFT code, 3 runs (100 atoms): 23 to 26 s each on one H100.", "r²SCAN+rVV10 force constants in the DFT code, along moves proposed by the learned potential PET-MAD-S 1.6, 3 runs (100 atoms): 168 to 284 s each on 16 vCPUs (AMD EPYC, Intel Xeon)."]}